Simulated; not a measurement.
{"film": "amorphous InGaZnO₄ of low density (5.24 g/cm³)", "defect": "one added H", "series": "Added H atoms in amorphous InGaZnO₄ of low density (5.24 g/cm³), from site to site", "method": "Plane-wave PAW DFT in our DFT code, at the one k-point (¼, ¼, ¼) and at the film's own fixed lattice. r²SCAN found the structures, with the middle of a smooth cutoff at 330 eV in the searches and then at 540 eV. HSE06, DD-PBE0 and HISS are single points at those structures, at 510 eV. DD-PBE0 has 1/ε∞ = 0.307 of exact exchange, by the film's calculated ε∞, and HISS is a double range-separated hybrid. An even number of electrons was relaxed without spin, and then tested for a lower magnetic state in r²SCAN, but in the hybrids only at saddles with a narrow gap. \"HSE06, relaxed\" is no single point, but has each structure converged again in HSE06. At each charge DFT relaxed starting structures about the site, and for a full shell that stayed there a learned potential proposed more. The lowest form at the site was taken, which needn't be the lowest in the cell. Where hops were searched, it then settled, step by step, into any lower minimum that it reaches with its electrons kept, either over less than 0.2 eV or, if that minimum is no hop away, by a way no higher than its lowest hop. Values are for the settled form unless they say otherwise. H was searched throughout one sphere, of radius 3.5 Å about an O, so its forms lie at different places. At +1 it's a hydroxyl. At −1 it was searched as H⁻ on metal, and separately as a hydroxyl beside two electrons that metals trap within 4.2 Å of the H, and a level takes the lower of those in each method unless it says otherwise. That second search mostly began by drawing two metals together as the O between them made way. It had no learned potential, hops or settling, so how fast its form arises is unknown, and charge 0 wasn't started from it. A formation energy has the Fermi level at the conduction edge, counts O from ½O₂ and H from ½H₂ at rest, and has Kumagai and Oba's correction for a charge's images. A level (q/q′) is the Fermi level at which those charges tie. Levels are counted from the same method's conduction edge in the perfect cell, with its atoms at rest, so a negative one is in the gap and a positive one in the band. That edge is at Γ, from a 2×2×2 mesh. Electrons that spread over more than a quarter of the atoms are the band's, and give no value. Atoms' shares and charges, lengths and harmonic wavenumbers are r²SCAN's. A free energy adds the ideal gas and three modes for each atom that comes or goes, and no other change in the film's vibrations or edges. To see whether the glass itself had relaxed, each full shell's form was undone, with any missing O put back in the best of up to 25 holes. A form one hop away wasn't, and may include such a gain. It's the end of one of the lowest few hops, and others may end lower. In, Ga and Zn count as bonded to O within 2.65, 2.35 and 2.5 Å, and to H within 2.45, 2.2 and 2.25. A bond to O is broken or made if it passes that by 0.15 Å on both sides. Coordinates are in Å from the O, the vacant site, the H or the middle of two H.", "film's_making": "The film is modelled by 8 cubic, periodic and stoichiometric cells of 168 atoms, with no surface and no hydrogen of their own. A learned potential cooled each from a melt, at 10 K/ps from 1,900 to 700 K, in a swollen box that it then released, which left it less dense, with wider voids. r²SCAN relaxed the cells to zero pressure, though a cube keeps a shear stress of about 1 GPa, and aged them: it put a vacancy (neutral, and +2) or a proton at each O, or a hydride beside each metal atom, relaxed, undid that and relaxed again, and kept any form that was over 0.04 eV lower with no O–O or metal–metal bond. A wider search can still find lower ones. A sputtered or ALD film isn't made so, and its structure may differ.", "known_errors": "At 34 sites r²SCAN's search was repeated with twice the effort and another seed. Of their 60 forms, 49 kept their energy within 0.05 eV. Seven came out lower, by up to 0.4 eV (about 30% of r²SCAN's gap), and four higher, by up to 0.75. Forms in five compositions were relaxed again in cells eight times as large, in r²SCAN at the lower cutoff and with no new search. Some bare vacancies then gave their electrons to the band, and fell by 0.4 to 1.5 eV (30% of r²SCAN's gap or more), so the small cell can hold forms that a film wouldn't. They were all three neutral ones whose filled level lay within 0.3 eV of the conduction edge, three of 13 from there to 0.7, and seven of nine at +1 within 0.6, but none of 13 deeper forms. With electrons kept at the defect, 39 levels moved by 0.05 eV (root mean square; 4% of that gap), and 81 formation energies by 0.06, but 20 others, in which more than five atoms move over 0.5 Å, by 0.18 (15%). At the same structures, 16 r²SCAN levels differed in VASP by 0.04 eV, and 40 formation energies by 0.07 (root mean squares; 3 and 5% of the gap). From each method's conduction edge, 29 levels lay on average 0.57 eV higher in r²SCAN than in the RPA with G₀W₀'s edge, and 0.40 higher in HSE06 (19 and 14% of G₀W₀'s gap). DD-PBE0's and HISS's differed from the RPA's by 2 and 5% of it (root mean squares), though their gaps are 17% wider. Those tests were made before the hydroxyl was searched at −1. With about twice the starts its energy stayed within 0.05 eV at 17 of 24 sites, fell at six, by up to 0.3 eV (about 25% of r²SCAN's gap), and rose at one, by 0.4. A site then also starts from the whole cell's other minima, which lowered about one in eight, by a median of 0.3 eV and up to 1.2. Others may be missed by as much. In cells eight times as large, 20 forms with two electrons trapped beside one H were relaxed again too. Five of the nine whose filled level lay over r²SCAN's conduction edge or within 0.3 eV of it gave them to the band, but none of 11 deeper ones. With their electrons kept, their levels moved by 0.05 eV (root mean square; 3% of r²SCAN's gap). With the hydroxyl, 13 r²SCAN levels differed in VASP by 0.02 eV (2% of the gap), and 11 lay on average 0.57 eV over the RPA's, HSE06's 0.36 over, DD-PBE0's 0.04 under and HISS's 0.06 over (19, 12, 1 and 2% of G₀W₀'s gap). The correction for images puts its whole charge at the H, which by a model of two point charges lowers its level by about 0.02 eV.", "lab_check": "We found no measured thermodynamic level or formation energy of this defect in an amorphous film, so those and their trends with composition are unchecked. r²SCAN and HSE06 make H a shallow donor in crystalline ZnO, In₂O₃ and β-Ga₂O₃, as H or muonium is observed to be, while DD-PBE0 and HISS put its (+1/−1) level 0.3 eV under β-Ga₂O₃'s conduction edge. In dense amorphous InGaZnO₄ each method makes the lowest H⁺ stabler than the lowest H⁻ up to the conduction edge, in all eight cells, and in HSE06 no neutral atom was stable at any of 58 sites, as measured carriers and muons imply. A hydroxyl beside two trapped electrons, which was searched after that check, is stabler than the cell's lowest H⁺ at the edge in one of them in DD-PBE0 and HISS, and in none in r²SCAN or HSE06. With no bar set, H⁻'s filled level there (at the 50 or so sites where it stood out from the valence band) was on average 27% shallower in HSE06 than a measured state that grows with H but may be OH's, and 3 to 6% deeper in HISS and DD-PBE0. Five of hydrogen's harmonic wavenumbers in crystalline ZnO and In₂O₃ were 5.3% from measured ones in r²SCAN (root mean square, with the stretches' anharmonicity taken out), which just misses our bar of 5%. HSE06's gap of amorphous InGaZnO₄ is 21% under measured ones, and DD-PBE0's and HISS's are 8 to 9% over.", "cell": {"atoms": "In24 Ga24 Zn24 O96", "side_Å": 13.43, "film's_density_g/cm³": 5.24}, "site": "cell 1, site 167, an O that was chosen at random, apart from its cell's others", "cell's_gap_eV": {"r²SCAN": 1.5, "HSE06": 2.66, "DD-PBE0": 3.92, "HISS": 3.55, "HSE06, relaxed": 2.73}, "calculated_static_permittivity_in_the_correction": 10.0, "charges": [{"charge": "+1", "starting_structures": "53, of which 11 went to another place or bonding", "hydrogen_is": "a hydroxyl", "hydrogen": [{"nearest_O_Å": 0.969, "next_O_Å": 2.28, "between_those_O_Å": 2.61, "nearest_O's_metals": "In at 2.22 Å (5 O), In at 2.25 Å (6 O), In at 2.30 Å (5 O)", "Bader_charge_e": 0.59}], "from_the_chosen_site_Å": 3.18, "film's_change": {"furthest_move": "O by 0.49 Å"}, "atoms_within_3.5_Å_xyz": "H 0.00 0.00 0.00; O -0.47 0.36 -0.77; O 2.04 0.95 -0.39; In 1.30 0.43 -2.22; O -0.87 -2.51 -0.01; In -1.58 -1.39 -1.65; In -2.13 1.70 -0.17; Zn 1.09 2.51 0.08; O -2.15 -0.05 2.24; O -3.10 -0.17 -0.69; O -0.65 3.12 0.47; O 0.02 -1.18 -3.05", "H's_wavenumbers_cm⁻¹": [3711, 884, 643], "formation_energy_eV": {"r²SCAN": -0.69, "HSE06": -0.45, "DD-PBE0": 0.06, "HISS": -0.1, "HSE06, relaxed": -0.42}, "of_which_the_images'_correction_in_r²SCAN_eV": 0.15, "to_add_for_a_free_energy_eV": {"for its H, against 0.05 bar of H₂": {"100 °C": 0.44}}}, {"charge": "0", "searched_without": "any start from the hydroxyl beside trapped electrons, which with one electron may be a form too, and the lowest", "starting_structures": "2, of which 1 trapped their charge elsewhere in the film and 1 gave electrons to the conduction band", "no_form": "r²SCAN found none here, and the hybrids weren't tried."}, {"charge": "−1", "searched_as": "H⁻ on metal", "starting_structures": "45, of which 5 went to another place or bonding and 2 gave electrons to the conduction band", "hydrogen_is": "H on metal", "hydrogen": [{"nearest_O_Å": 2.675, "its_metals": "Zn at 1.59 Å (3 O), Zn at 1.71 Å (3 O)", "Bader_charge_e": -0.41}], "from_the_chosen_site_Å": 2.98, "film's_change": {"furthest_move": "Zn by 1.30 Å", "move_over_0.5_Å": "3 Zn and 2 O", "bonds_broken": "3 Zn–O", "bonds_made": "2 Zn–O"}, "atoms_within_3.5_Å_xyz": "H 0.00 0.00 0.00; Zn -0.07 0.54 -1.49; Zn -1.06 -1.08 0.79; O -1.21 0.15 2.38; O 0.54 2.67 0.92; O -0.19 -2.81 0.71; O -2.87 -0.72 0.00; O 1.40 0.45 -2.63; O -1.25 2.24 -1.74; O -1.17 -0.28 -3.02; In -0.14 1.92 2.74; Zn 2.40 2.41 0.16; Zn -1.09 3.26 -0.16", "H's_wavenumbers_cm⁻¹": [1778, 937, 472], "formation_energy_eV": {"r²SCAN": 0.5, "HSE06": 0.25, "DD-PBE0": -0.26, "HISS": -0.12, "HSE06, relaxed": 0.22}, "of_which_the_images'_correction_in_r²SCAN_eV": 0.14, "a_lower_form_one_hop_away": {"hop": "H moves among the metals", "barrier_in_r²SCAN_eV": 0.59, "formation_energy_eV": {"r²SCAN": 0.17, "HSE06": -0.05, "DD-PBE0": -0.56, "HISS": -0.43, "HSE06, relaxed": -0.07}}, "to_add_for_a_free_energy_eV": {"for its H, against 0.05 bar of H₂": {"100 °C": 0.31}}}, {"charge": "−1", "searched_as": "a hydroxyl beside two trapped electrons", "starting_structures": "97, of which 19 went to another place or bonding, 13 gave electrons to the conduction band and 4 trapped their charge elsewhere in the film", "hydrogen_is": "a hydroxyl", "hydrogen": [{"nearest_O_Å": 0.972, "next_O_Å": 2.15, "between_those_O_Å": 2.85, "nearest_O's_metals": "In at 2.22 Å (5 O), In at 2.23 Å (6 O), In at 2.41 Å (3 O)", "Bader_charge_e": 0.58}], "trapped_electrons": {"of_the_highest_filled_level": "In with 3 O has 41% (and gains 0.98 e)"}, "from_the_chosen_site_Å": 2.68, "film's_change": {"furthest_move": "In by 1.85 Å", "move_over_0.5_Å": "1 In", "bonds_broken": "2 In–O"}, "atoms_within_3.5_Å_xyz": "H 0.00 0.00 0.00; O 0.21 -0.32 -0.89; O 1.28 -0.01 1.73; In 2.50 0.01 -0.20; O -1.29 1.97 1.23; In -0.98 -2.15 -1.24; Zn 0.09 1.24 2.47; O -2.57 -0.98 -0.43; In -0.62 0.79 -2.64; In -2.90 1.06 0.13; O 0.35 2.59 -2.12; O -2.27 1.89 -1.74", "H's_wavenumbers_cm⁻¹": [3635, 873, 650], "trapped_electrons'_Kohn–Sham_level_eV": {"r²SCAN": -0.32, "HSE06": -0.84, "DD-PBE0": -1.87, "HISS": -1.23, "HSE06, relaxed": -1.13}, "formation_energy_eV": {"r²SCAN": 0.01, "HSE06": -0.14, "DD-PBE0": -0.53, "HISS": -0.17, "HSE06, relaxed": -0.17}, "of_which_the_images'_correction_in_r²SCAN_eV": 0.12, "to_add_for_a_free_energy_eV": {"for its H, against 0.05 bar of H₂": {"100 °C": 0.44}}, "relaxed_at_+1,_in_r²SCAN_at_the_lower_cutoff": {"over_the_form_given_at_+1_eV": 0.84, "film's_furthest_atom_from_its_first_place_Å": 1.98}}], "level_(+1/−1)_from_the_conduction_edge_eV": {"r²SCAN": 0.35, "HSE06": 0.16, "DD-PBE0": -0.3, "HISS": -0.04, "HSE06, relaxed": 0.13}, "that_level_with_each_form_at_−1_eV": {"searched as H⁻ on metal": {"r²SCAN": 0.59, "HSE06": 0.35, "DD-PBE0": -0.16, "HISS": -0.01, "HSE06, relaxed": 0.32}, "searched as a hydroxyl beside two trapped electrons": {"r²SCAN": 0.35, "HSE06": 0.16, "DD-PBE0": -0.3, "HISS": -0.04, "HSE06, relaxed": 0.13}}, "that_level_with_the_lower_forms_one_hop_away_eV": {"r²SCAN": 0.35, "HSE06": 0.16, "DD-PBE0": -0.31, "HISS": -0.17, "HSE06, relaxed": 0.13}, "stable_charge_at_the_conduction_edge,_before_any_hop": {"r²SCAN": "+1", "HSE06": "+1", "DD-PBE0": "−1", "HISS": "−1", "HSE06, relaxed": "+1"}, "those_methods_agree_on_it": false, "notes": ["In the second form at −1, the film doesn't go back once the defect is undone, but in r²SCAN stays 0.35 eV over where it began."], "note_on_the_runs": "A run of rough relaxations has up to four, with the time of all and the steps of the longest.", "run_times": ["rough r²SCAN relaxations of a search, in our DFT code, 31 runs (168 to 169 atoms): 51 to 1,438 s each on 8 vCPUs (AMD EPYC, Intel Xeon).", "relaxations with a learned potential, and not DFT, 2 runs (169 atoms): 6 s each on one shared H100.", "r²SCAN relaxation and single point, in our DFT code, 4 runs (168 to 169 atoms): 223 to 730 s each on 8 vCPUs (AMD EPYC, Intel Xeon).", "single points in HSE06, DD-PBE0, HISS, with the search for lower states, in our DFT code, 3 runs (168 to 169 atoms): 42 to 54 s each on one H200.", "HSE06 relaxation and single point, in our DFT code, 2 runs (169 atoms): 22 to 23 s each on one H200.", "r²SCAN force constants by finite differences, in our DFT code, 3 runs (169 atoms): 262 to 925 s each on 8 vCPUs (AMD EPYC, Intel Xeon).", "the molecule H₂ in each method, in our DFT code (2 atoms): 47 s on one H200.", "rough r²SCAN relaxations of a search, in our DFT code, 27 runs (168 to 169 atoms): 104 to 2,519 s each on 4 vCPUs (AMD EPYC, Intel Xeon).", "single points in HSE06, DD-PBE0, HISS, with the search for lower states, in our DFT code (169 atoms): 50 s on one H100.", "HSE06 relaxation and single point, in our DFT code, 2 runs (168 to 169 atoms): 22 to 30 s each on one H100.", "r²SCAN relaxation and single point, in our DFT code (168 atoms): 16 s on one H200.", "single points in r²SCAN, HSE06, DD-PBE0, HISS, with the search for lower states, in our DFT code (168 atoms): 133 s on one H200.", "single points in HSE06, with the search for lower states, in our DFT code (168 atoms): 43 s on one H200."]}